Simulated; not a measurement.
{"formula": "Ga2O3", "crystal": "α-Ga2O3", "space_group": "R-3c", "property": "how much a point defect lowers the lattice thermal conductivity", "of": {"defect": "Ta on Ga's site", "site": "12c (0, 0, 0.1448)", "charge": 2, "unpaired_electrons": 0, "guest's_distance_from_that_site_in_r²SCAN_Å": 0.03, "masses_amu": {"Ta": 180.9, "Ga": 69.7}, "1e20_per_cm3_as_percent_of_the_atoms": 0.097}, "series": ["Defects on Ga's site in α-Ga2O3, at a charge of +2, as scatterers of heat", "Ta on Ga's site in α-Ga2O3, at each charge, as a scatterer of heat", "Ta on Ga's site in different crystals, at a charge of +2, as a scatterer of heat"], "method": {"programs": "VASP 6.6.1 for the forces, phono3py 4.13 for three-phonon scattering and the Boltzmann equation, FourPhonon 1.3 for four-phonon scattering, and our own scripts for the sum over the three lowest branches, isotope scattering (by Tamura's formula), relaxations, force constants and T-matrix", "steps": ["The defect's spin and starting structure were taken from a separate search of ours in VASP, among several structures. By that search's energies in r²SCAN, set against HSE06's band edges, this is its stable charge for Fermi levels from 0 to 4.03 eV above the valence-band top, in a gap of 4.64 eV.", "It was relaxed in r²SCAN in supercells of 80 and 160 sites, and from r²SCAN's structure in HSE06 and in PBEsol in 80, each at that method's own lattice constants, in a uniform background charge. Its distances and stretching constants are given for the large supercell in r²SCAN, and for the small one in the other two.", "In each of those, force constants were calculated for the guest and its first neighbours, and for any far-moved or spin-bearing atoms and their neighbours, by moves of ±0.02 Å, with symmetry used for equivalent atoms. In r²SCAN's small supercell that was done for the nearest 11 atoms, out to about the second neighbours, and every method takes the outer ones' part from there. HSE06 and PBEsol take the change from the small supercell to the large one from r²SCAN. Further out, to about 8 Å, the change in the force constants comes from the defect's strain and the pure crystal's third-order constants.", "Each phonon's rate of scattering is the T-matrix's, which holds to all orders for one defect in an endless crystal (after Mingo and others, 2010). It's averaged over the defect's orientations, multiplied by the concentration, and added to the phonon's other rates. A rate that is given for a frequency is a weighted mean over the phonons within about 12% of it, each scaled to it as the fourth power (or within about 20% and as the square, for the pure crystal's). So near a sharp resonance it can be far from the rate at that very frequency. Mass and bonds interfere, so their separate parts don't add up to the whole. A resonance here is a frequency at which one scattering channel's phase shift rises through an odd multiple of π/2, where that channel scatters as strongly as it can. It may be sharp or very broad, and is counted only if the shift goes on by at least 0.1π before it falls back. The shifts are found with the crystal's spectrum smoothed over about 0.2% of its highest frequency, so a resonance that needs a sharper feature of that spectrum, such as a flat band's edge, isn't counted. In 200 tests on coarser grids of frequencies and wavevectors, 96% gave the same result within 3%. In the others the lowest resonance moved by up to 60%, or was found on only one grid.", "The pure crystal was relaxed in each method, at 0 K and with no thermal expansion. HSE06's was relaxed in r²SCAN with the hybrid's change in the forces and stress added, as found in a supercell of 80 atoms.", "Its harmonic force constants come from moving each atom by ±0.02 Å, in r²SCAN in a supercell of 160 atoms. HSE06's and PBEsol's are those, plus the method's own difference from r²SCAN in 80 atoms. Each supercell has one k-point, away from Γ, and a cutoff of 420 eV. The dipoles' long-range part has VASP's Born charges in PBEsol, and the electronic permittivity in r²SCAN from our DFT code. It's multiplied by 1.05 in HSE06 and 0.90 in PBEsol, as fitted to their distant force constants.", "Its third- and fourth-order constants were fitted to the forces in small, randomly shaken supercells, in r²SCAN and in PBEsol. HSE06 has no fit of its own. It takes r²SCAN's, with the third order multiplied by 0.96, the ratio of the two methods' cubic forces in one shaken supercell.", "The conductivity is the lattice's alone, with three-phonon, four-phonon and natural isotope scattering, and is a mean over directions unless one is named. Relaxation times were summed over a mesh of 2,535 wavevectors, except in the three lowest branches, which our own script summed over 6,000 distinct ones that crowd towards Γ. There the three- and four-phonon rates are interpolated, with the three-phonon ones near Γ calculated on meshes two and four times as fine. For longer waves than were calculated, both are taken to fall as the square of the frequency. What the full solution of the Boltzmann equation adds to the relaxation times' result was taken from a mesh of 441 wavevectors, and the tunnelling between branches was added."], "known_error": "This method missed our pass mark against measurements at 300 K. For 11 impurities that give few free carriers, r²SCAN's added thermal resistivity is typically off by a factor of 1.6, either way, where the mark was 1.5. The worst three are off by 2.5 to 3, and the conductivity itself typically by 22%. Of 21 pairs of their samples that differ clearly, 15 are in the right order. A twelfth impurity gave no result. No oxide is in that check. It's much worse for dopants that give free carriers. For five in Si, 3C-SiC and GaN, the measured added resistivity is typically four times r²SCAN's, and can be far more, probably because the carriers' own scattering is left out. So these values aren't those of a crystal with that many free carriers. The change in the force constants is cut off beyond the nearest atoms, in every method alike. Against r²SCAN's own forces for a frozen sound wave, on ten dopants, that put the bonds' part of the scattering off by about 10% in the middle of the acoustic band, and by a typical factor of 1.5 (2.7 at worst) at the lowest frequencies tested, either way. Against published calculations of 12 defects, r²SCAN's added resistivity is within 40% for nine. For three shallow dopants it's about two to four times smaller than theirs, which we haven't explained."}, "results": {"r²SCAN": {"mean_conductivity_at_300_K_without_free_carriers_W_per_m_K": {"pure": 16.2, "1e17 per cm³": 16.2, "1e18 per cm³": 16.1, "1e19 per cm³": 15.7, "1e20 per cm³": 13.1, "1e21 per cm³": 7.63}, "defects_per_cm3_that_lower_it_by": {"a tenth": 4.1e+19, "half": 8.2e+20}, "with_1e20_defects_per_cm3": {"fall_at_300_K_percent": 19, "added_thermal_resistivity_at_300_K_m_K_per_kW": 14, "conductivity_at_300_K_with_part_of_the_scattering_W_per_m_K": {"the change of mass alone": 14.0, "the change of the bonds alone": 14.7}, "other_conductivities_W_per_m_K": {"across c, at 300 K": {"pure": 16.4, "with_defects": 13.4}, "along c, at 300 K": {"pure": 15.7, "with_defects": 12.6}, "at 200 K": {"pure": 28.0, "with_defects": 20.1}, "at 400 K": {"pure": 11.6, "with_defects": 9.94}, "at 600 K": {"pure": 7.45, "with_defects": 6.79}, "with boundaries that limit free paths to 20 nm, at 300 K": {"pure": 5.98, "with_defects": 5.18}, "with boundaries that limit free paths to 100 nm, at 300 K": {"pure": 9.24, "with_defects": 7.49}, "with boundaries that limit free paths to 1000 nm, at 300 K": {"pure": 13.1, "with_defects": 10.4}}, "below_which_half_of_the_heat_is_carried_by_relaxation_times_at_300_K": {"frequency_THz": {"pure": 2.6}, "free_path_nm": {"pure": 65}}, "mean_scattering_rates_of_phonons_at_300_K_per_ns": {"1.5 THz": {"by_the_defects": 2.5, "by_their_mass_alone": 0.87, "by_their_bonds_alone": 1.2, "in_the_pure_crystal": 40}, "2 THz": {"by_the_defects": 14, "by_their_mass_alone": 4.2, "by_their_bonds_alone": 5.0, "in_the_pure_crystal": 70}, "3 THz": {"by_the_defects": 190, "by_their_mass_alone": 90, "by_their_bonds_alone": 54, "in_the_pure_crystal": 180}, "4 THz": {"by_the_defects": 110, "by_their_mass_alone": 64, "by_their_bonds_alone": 89, "in_the_pure_crystal": 370}, "6 THz": {"by_the_defects": 97, "by_their_mass_alone": 43, "by_their_bonds_alone": 66, "in_the_pure_crystal": 420}, "8 THz": {"by_the_defects": 150, "by_their_mass_alone": 40, "by_their_bonds_alone": 130, "in_the_pure_crystal": 850}}}, "lowest_resonance": {"frequency_THz": 2.9}, "the_guest's_neighbours": [{"to": "3 O", "distance_Å": 1.91, "stretching_constant_eV_per_Å2": 16.1}, {"to": "3 O", "distance_Å": 2.07, "stretching_constant_eV_per_Å2": 5.4}], "Ga's_neighbours_in_the_pure_crystal": [{"to": "3 O", "distance_Å": 1.93, "stretching_constant_eV_per_Å2": 6.8}, {"to": "3 O", "distance_Å": 2.07, "stretching_constant_eV_per_Å2": 1.5}], "principal_stiffnesses_against_moving_that_atom_alone_eV_per_Å2": {"Ta": [30.9, 36.0, 36.0], "Ga in the pure crystal": [15.2, 19.5, 19.5]}}, "HSE06": {"mean_conductivity_at_300_K_without_free_carriers_W_per_m_K": {"pure": 14.6, "1e17 per cm³": 14.6, "1e18 per cm³": 14.5, "1e19 per cm³": 14.2, "1e20 per cm³": 12.1, "1e21 per cm³": 7.2}, "defects_per_cm3_that_lower_it_by": {"a tenth": 4.8e+19, "half": 9.6e+20}, "with_1e20_defects_per_cm3": {"fall_at_300_K_percent": 17, "added_thermal_resistivity_at_300_K_m_K_per_kW": 14, "conductivity_at_300_K_with_part_of_the_scattering_W_per_m_K": {"the change of mass alone": 12.8, "the change of the bonds alone": 13.3}, "other_conductivities_W_per_m_K": {"across c, at 300 K": {"pure": 14.7, "with_defects": 12.2}, "along c, at 300 K": {"pure": 14.4, "with_defects": 11.8}, "at 200 K": {"pure": 24.8, "with_defects": 18.4}, "at 400 K": {"pure": 10.4, "with_defects": 9.15}, "at 600 K": {"pure": 6.83, "with_defects": 6.29}, "with boundaries that limit free paths to 20 nm, at 300 K": {"pure": 5.68, "with_defects": 5.0}, "with boundaries that limit free paths to 100 nm, at 300 K": {"pure": 8.57, "with_defects": 7.11}, "with boundaries that limit free paths to 1000 nm, at 300 K": {"pure": 11.9, "with_defects": 9.66}}, "below_which_half_of_the_heat_is_carried_by_relaxation_times_at_300_K": {"frequency_THz": {"pure": 2.6}, "free_path_nm": {"pure": 58}}, "mean_scattering_rates_of_phonons_at_300_K_per_ns": {"1.5 THz": {"by_the_defects": 2.7, "by_their_mass_alone": 0.92, "by_their_bonds_alone": 1.4, "in_the_pure_crystal": 47}, "2 THz": {"by_the_defects": 15, "by_their_mass_alone": 4.5, "by_their_bonds_alone": 5.7, "in_the_pure_crystal": 82}, "3 THz": {"by_the_defects": 180, "by_their_mass_alone": 98, "by_their_bonds_alone": 60, "in_the_pure_crystal": 220}, "4 THz": {"by_the_defects": 100, "by_their_mass_alone": 60, "by_their_bonds_alone": 85, "in_the_pure_crystal": 420}, "6 THz": {"by_the_defects": 99, "by_their_mass_alone": 42, "by_their_bonds_alone": 69, "in_the_pure_crystal": 470}, "8 THz": {"by_the_defects": 150, "by_their_mass_alone": 39, "by_their_bonds_alone": 130, "in_the_pure_crystal": 980}}}, "lowest_resonance": {"frequency_THz": 2.9}, "the_guest's_neighbours": [{"to": "3 O", "distance_Å": 1.91, "stretching_constant_eV_per_Å2": 16.1}, {"to": "3 O", "distance_Å": 2.06, "stretching_constant_eV_per_Å2": 5.2}], "Ga's_neighbours_in_the_pure_crystal": [{"to": "3 O", "distance_Å": 1.92, "stretching_constant_eV_per_Å2": 6.3}, {"to": "3 O", "distance_Å": 2.08, "stretching_constant_eV_per_Å2": 1.1}], "principal_stiffnesses_against_moving_that_atom_alone_eV_per_Å2": {"Ta": [32.0, 37.0, 37.0], "Ga in the pure crystal": [14.7, 19.1, 19.1]}}, "PBEsol": {"mean_conductivity_at_300_K_without_free_carriers_W_per_m_K": {"pure": 15.1, "1e17 per cm³": 15.1, "1e18 per cm³": 15.0, "1e19 per cm³": 14.6, "1e20 per cm³": 12.2, "1e21 per cm³": 7.12}, "defects_per_cm3_that_lower_it_by": {"a tenth": 4.1e+19, "half": 8.2e+20}, "with_1e20_defects_per_cm3": {"fall_at_300_K_percent": 19, "added_thermal_resistivity_at_300_K_m_K_per_kW": 15, "conductivity_at_300_K_with_part_of_the_scattering_W_per_m_K": {"the change of mass alone": 13.1, "the change of the bonds alone": 13.6}, "other_conductivities_W_per_m_K": {"across c, at 300 K": {"pure": 15.4, "with_defects": 12.6}, "along c, at 300 K": {"pure": 14.4, "with_defects": 11.6}, "at 200 K": {"pure": 26.0, "with_defects": 18.7}, "at 400 K": {"pure": 10.8, "with_defects": 9.26}, "at 600 K": {"pure": 6.99, "with_defects": 6.36}, "with boundaries that limit free paths to 20 nm, at 300 K": {"pure": 5.72, "with_defects": 4.96}, "with boundaries that limit free paths to 100 nm, at 300 K": {"pure": 8.75, "with_defects": 7.09}, "with boundaries that limit free paths to 1000 nm, at 300 K": {"pure": 12.3, "with_defects": 9.72}}, "below_which_half_of_the_heat_is_carried_by_relaxation_times_at_300_K": {"frequency_THz": {"pure": 2.5}, "free_path_nm": {"pure": 62}}, "mean_scattering_rates_of_phonons_at_300_K_per_ns": {"1.5 THz": {"by_the_defects": 3.1, "by_their_mass_alone": 1.1, "by_their_bonds_alone": 1.5, "in_the_pure_crystal": 43}, "2 THz": {"by_the_defects": 20, "by_their_mass_alone": 5.4, "by_their_bonds_alone": 6.2, "in_the_pure_crystal": 75}, "3 THz": {"by_the_defects": 170, "by_their_mass_alone": 110, "by_their_bonds_alone": 78, "in_the_pure_crystal": 200}, "4 THz": {"by_the_defects": 93, "by_their_mass_alone": 50, "by_their_bonds_alone": 82, "in_the_pure_crystal": 380}, "6 THz": {"by_the_defects": 110, "by_their_mass_alone": 43, "by_their_bonds_alone": 78, "in_the_pure_crystal": 420}, "8 THz": {"by_the_defects": 140, "by_their_mass_alone": 34, "by_their_bonds_alone": 130, "in_the_pure_crystal": 940}}}, "lowest_resonance": {"frequency_THz": 2.8}, "the_guest's_neighbours": [{"to": "3 O", "distance_Å": 1.92, "stretching_constant_eV_per_Å2": 15.6}, {"to": "3 O", "distance_Å": 2.07, "stretching_constant_eV_per_Å2": 5.3}], "Ga's_neighbours_in_the_pure_crystal": [{"to": "3 O", "distance_Å": 1.93, "stretching_constant_eV_per_Å2": 6.1}, {"to": "3 O", "distance_Å": 2.08, "stretching_constant_eV_per_Å2": 1.3}], "principal_stiffnesses_against_moving_that_atom_alone_eV_per_Å2": {"Ta": [29.4, 34.5, 34.5], "Ga in the pure crystal": [13.8, 18.0, 18.0]}}}, "agreement": "At 300 K, 1e20 of these defects per cm³ lower the mean conductivity by 19% in r²SCAN, 17% in HSE06 and 19% in PBEsol. So the methods agree closely on the added resistivity, whose largest value is 1.09 times the smallest. Beside that of the Ga that it replaces, the guest's mean stiffness is 90% higher in r²SCAN, 100% higher in HSE06 and 98% higher in PBEsol. In every method the changes of mass and of the bonds scatter about equally. The lowest resonance is at 2.9 THz in r²SCAN, 2.9 THz in HSE06 and 2.8 THz in PBEsol.", "structure": {"host": {"cell_in_Å": {"r²SCAN": {"a": 4.996, "c": 13.465}, "HSE06": {"a": 4.986, "c": 13.454}, "PBEsol": {"a": 5.004, "c": 13.452}}, "sites_in_r²SCAN": [["Ga", "12c", 0.0, 0.0, 0.1448], ["O", "18e", 0.3033, 0.0, 0.25]], "starting_structure": "a measured one from the Crystallography Open Database"}, "the_guest's_place_in_r²SCAN_as_fractions_of_the_cell": [0.0, 0.0, 0.147], "nearby_atoms_in_r²SCAN_in_Å_from_the_guest_with_x_along_a_and_y_in_the_plane_of_a_and_b": [["Ta", 0.0, 0.0, 0.0], ["O", 0.91, 1.44, -0.86], ["O", -1.71, 0.07, -0.86], ["O", 0.8, -1.51, -0.86], ["O", 1.52, 0.03, 1.4], ["O", -0.79, 1.3, 1.4], ["O", -0.73, -1.34, 1.4], ["Ga", 0.0, 0.0, 2.97], ["Ga", -2.58, 1.51, 0.59], ["Ga", -0.01, -2.99, 0.59], ["Ga", 2.59, 1.48, 0.59]]}, "notes": {"on all the methods": ["These values are for this defect alone, spread at random, with no clusters or precipitates. The higher concentrations may be far more than the crystal can dissolve.", "A charged defect comes with free carriers or with other defects that balance its charge, and their own scattering is left out, as is any heat that carriers conduct. For a shallow dopant, the free carriers can scatter more than the dopant does.", "The charge's pull on the ions is included only within the supercell. In 16 tests in r²SCAN, carrying it on to 11 Å by Coulomb's law typically raised the added resistivity by about 10% (from −4 to +21%), so it's probably a little low here, unless other charges screen that pull. The rates at the lowest frequencies typically rose by half, and at most nearly threefold, while some others fell. In 56 more tests it moved the lowest resonance by over 10% in about a tenth, and at most by a factor of two.", "Spin–orbit coupling is left out.", "In r²SCAN, the added resistivity at 1e20 per cm³ changes by 1.2% without the finest mesh of wavevectors, by relaxation times, and by 5.5% if the second neighbours' own force constants come from the strain alone.", "One of the pure crystal's shear moduli can be found from its long waves in two ways, which elasticity requires to agree. As speeds of sound, they differ by 13% in r²SCAN, probably from errors in the supercell's most distant force constants. ", "The pure crystal's own force constants and scattering rates were calculated once beforehand, in 842 core-hours, which the runs below leave out.", "VASP prints its BRMIX warning once in a charged cell's first, rough run, since that starts from neutral atoms' density. That one is harmless."]}, "run_times": ["r²SCAN relaxation in VASP (80 atoms): 884 s on 16 vCPUs (AMD EPYC).", "r²SCAN force constants in VASP, 2 runs (80 atoms): 1,289 to 3,840 s each on 16 vCPUs (AMD EPYC, Intel Xeon).", "the change in the force constants, and the supercell's stability, 4 runs: 2 s each on 4 vCPUs (AMD EPYC).", "r²SCAN relaxation in VASP (160 atoms): 1,508 s on 32 vCPUs (Intel Xeon).", "r²SCAN force constants in VASP, 3 runs (160 atoms): 1,533 to 1,854 s each on 32 vCPUs (AMD EPYC, Intel Xeon).", "the T-matrix, and the Boltzmann equation in phono3py, 3 runs: 193 to 200 s each on 16 vCPUs (Intel Xeon).", "the scattering's phase shifts, for any resonances, 3 runs: 55 to 69 s each on 16 vCPUs (AMD EPYC, Intel Xeon).", "HSE06 relaxation in VASP (80 atoms): 1,001 s on 32 vCPUs (AMD EPYC).", "HSE06 force constants in VASP, 3 runs (80 atoms): 1,933 to 2,475 s each on 32 vCPUs (AMD EPYC, Intel Xeon).", "PBEsol relaxation in VASP (80 atoms): 195 s on 16 vCPUs (AMD EPYC).", "PBEsol force constants in VASP (80 atoms): 1,422 s on 16 vCPUs (AMD EPYC)."]}